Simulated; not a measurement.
{"formula": "La3Zn4Ge2", "space_group": "C2/m", "property": "relaxed structure and formation energy", "method": {"name": "r²SCAN", "program": "dft", "known_error": "On alloys and other crystals with few anions or none in our tests, it missed measured formation enthalpies by 0.05 eV per atom and volumes by 1.5% on average. Its competing phases and elements may have used any of our builds. Put on one zero, their energies agreed within 0.13 meV per atom in nine of ten, but about one magnetic run in fifty ended in another state."}, "notes": ["The hull is built from a list of measured and predicted phases of these elements, in the same method. Most of those were relaxed by a learned potential and then loosely by DFT, which in a few left the potential's cell as it was.", "The states at the Fermi level are averaged over about 0.1 eV.", "A label such as La1 counts that element's sites, in the structure's order.", "The formation energy is relative to double hcp La, hcp Zn and diamond Ge.", "Our list of phases has no other structure of this formula, so none was compared."], "values": {"formation_energy_eV_per_atom": -0.657, "energy_above_hull_meV_per_atom": 15, "cohesive_energy_eV_per_atom": 3.48, "band_gap_eV": 0.0, "states_at_fermi_level_per_eV_per_atom": 0.41, "unenhanced_sommerfeld_coefficient_mJ_per_K2_per_mol_of_atoms": 0.97, "density_g_per_cm3": 6.54, "volume_Å3_per_atom": 23.24, "magnetic_order": "none", "dimensions_of_bonding": 3, "is_polar": false, "nearest_neighbours_Å": {"Zn–Zn": 2.53, "Zn–Ge": 2.56, "La–Zn": 3.13}, "neighbours": {"La1": "8 Zn (2 at 3.14, 2 at 3.15 and 4 at 3.45 Å) and 4 Ge at 3.26 Å", "La2": "8 Zn at 3.13 to 3.53 Å and 4 Ge (1 at 3.21, 2 at 3.23 and 1 at 3.44 Å)", "Zn1": "2 Ge at 2.56 Å, 1 Zn at 2.57 Å and 6 La at 3.13 to 3.47 Å", "Zn2": "2 Zn at 2.53 Å, 1 Ge at 2.57 Å and 6 La at 3.15 to 3.53 Å", "Ge": "3 Zn (2 at 2.56 and 1 at 2.57 Å) and 6 La at 3.21 to 3.44 Å"}, "lowest_mixture_of_other_formulas": [{"formula": "La2Zn5Ge", "space_group": "Cmcm", "share_of_atoms": 0.635, "formation_energy_eV_per_atom": -0.537, "structure_is_by_analogy": true}, {"formula": "La4Ge3", "space_group": "I-43d", "share_of_atoms": 0.222, "formation_energy_eV_per_atom": -0.974, "structure_is_by_analogy": true}, {"formula": "LaZnGe", "space_group": "P6_3/mmc", "share_of_atoms": 0.143, "formation_energy_eV_per_atom": -0.802, "structure_is_by_analogy": true}], "energy_above_that_mixture_meV_per_atom": 15}, "structure": {"cell": {"a": 11.418, "b": 4.328, "c": 8.717, "beta": 103.81}, "sites": [["La", "2a", 0, 0, 0], ["La", "4i", 0.3289, 0, 0.3452], ["Zn", "4i", 0.0296, 0, 0.367], ["Zn", "4i", 0.2572, 0, 0.9277], ["Ge", "4i", 0.3871, 0, 0.724]], "relaxed_in": "r²SCAN", "before_relaxation": {"source": "a calculated one from the Alexandria database", "space_group": "C2/m", "cell": {"a": 11.323, "b": 4.399, "c": 8.773, "beta": 105.78}, "sites": [["La", "2a", 0, 0, 0], ["La", "4i", 0.3265, 0, 0.3466], ["Zn", "4i", 0.0257, 0, 0.3644], ["Zn", "4i", 0.257, 0, 0.927], ["Ge", "4i", 0.3893, 0, 0.7253]]}}, "notes_on_the_results": {"notes": ["DFT reaches this structure both by itself and after a learned potential has taken the relaxation's first steps. No distortion of lower symmetry was looked for, except any that an order of spins or orbitals brings, so the crystal may be unstable against one.", "No lower state came from starting with parallel or opposed spins. The first, coarse run had moments, which died in the relaxation."]}, "run_times": {"relaxation_and_ground_state": ["The learned potential PET-MAD, first guess at the structure, which DFT may not use (9 atoms): 10 s on 4 vCPUs (AMD EPYC).", "r²SCAN single point, 5 runs (9 atoms): from 14 s (180 k-points, light settings) to 23 s (48 k-points, spin-polarised) on 4 vCPUs (AMD EPYC), summing to 84 s.", "r²SCAN single point, 9 runs: from 9 s (9 atoms, 480 k-points) to 16 s (18 atoms, 96 k-points, spin-polarised, light settings) on 16 vCPUs (AMD EPYC), summing to 1.8 min.", "r²SCAN relaxation, 2 runs (9 atoms, 200 k-points, spin-polarised, 7 steps): 30 to 31 s each on 16 vCPUs (AMD EPYC).", "r²SCAN relaxation (9 atoms, 72 k-points, 5 steps): 18 s on 4 vCPUs (AMD EPYC).", "r²SCAN single point with band energies (9 atoms, 240 k-points, bands at 347 k-points): 16 s on 16 vCPUs (AMD EPYC).", "Together these used 57 vCPU-minutes."]}}